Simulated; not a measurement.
{"formula": "Sr2AlNbO6", "space_group": "Fm-3m", "property": "dielectric response", "method": {"name": "r²SCAN perturbation theory, at 0 K", "program": "dft", "known_error": "In our tests against measurements, in r²SCAN, electronic permittivities under 5, in transition metals' compounds, were typically 10% off (4 crystals), and static ones from 20 to 40 were 16% off (20, mostly measured at room temperature)."}, "notes": ["The indices and the reflectance, at normal incidence, hold well below the gap and above the vibrations, and the polarisability is by Clausius and Mossotti's relation.", "Tensors have x along a and y in the plane of a and b, and a Born tensor is that of the atom at its site's listed position, with a row for each direction of the field.", "The listed frequencies are harmonic, at Γ and transverse, with each degenerate set given once. Stability away from Γ wasn't calculated.", "The remaining notes are on the crystal's structure and ground state.", "In a wide-gap oxide of Ti, V, Nb, Ta, Mo or W, the gap in r²SCAN is typically 0 to 15% below the measured edge of absorption, by our tests."], "caution": "Some of these results are doubtful; see the notes after them.", "values": {"static_permittivity": 25.7, "electronic_permittivity": 4.24, "ionic_permittivity": 21.5, "refractive_index": 2.06, "principal_refractive_indices": [2.059, 2.059, 2.059], "birefringence": 0.0, "reflectance_below_the_gap": 0.12, "electronic_polarisability_Å3_per_formula_unit": 14.6, "static_permittivity_tensor": [[25.7, 0, 0], [0, 25.7, 0], [0, 0, 25.7]], "electronic_permittivity_tensor": [[4.24, 0, 0], [0, 4.24, 0], [0, 0, 4.24]], "born_charges_e": [{"site": "Sr", "mean": 2.55}, {"site": "Al", "mean": 4.1}, {"site": "Nb", "mean": 6.23}, {"site": "O", "mean": -2.57, "tensor": [[-3.86, 0, 0], [0, -1.92, 0], [0, 0, -1.92]]}], "infrared_active_frequencies_cm-1": [151, 306, 439, 636], "permittivity_that_each_adds": [10.1, 9.65, 0.88, 0.87], "other_optical_frequencies_cm-1": [44, 142, 285, 463, 551, 849], "highest_polar_longitudinal_frequency_cm-1": 782}, "measured": ["Measured: static permittivity 18.7 (polycrystal, 90 K, capacitance bridge)."], "structure": {"cell": {"a": 7.788}, "sites": [["Sr", "8c", 0.25, 0.25, 0.25], ["Al", "4a", 0, 0, 0], ["Nb", "4b", 0.5, 0.5, 0.5], ["O", "24e", 0.2455, 0, 0]], "relaxed_in": "r²SCAN", "starting_structure": "a calculated one from the Materials Cloud three-dimensional crystals database, as copied in the data set Massive Atomic Diversity"}, "ground_state": {"method": "r²SCAN", "program": "dft", "energy_above_hull_meV_per_atom": 0, "magnetic_order": "none"}, "notes_on_the_results": {"notes": ["The k-mesh may be coarse for the vibrations. It wasn't refined further, since a small error in their forces would change the static permittivity by under 4%.", "Of the 21.5 that the ions add to the mean permittivity, 10.1 comes from the vibration at 151 cm⁻¹ (kinetic energy 54% Sr, 30% O and 13% Nb) and 9.65 from that at 306 cm⁻¹ (47% O and 45% Nb). The polar vibrations' mean frequency, weighted by what each adds and taken over inverse squares, is 198 cm⁻¹.", "The lowest optical vibration's kinetic energy is 100% O, and the highest one's 100% O.", "The structure's symmetry forbids piezoelectricity."]}, "run_times": {"this_property": ["r²SCAN DFPT Γ-point phonons, permittivity and Born charges with their ground state (10 atoms, 4×4×4 k-mesh, 4×4×4 k-mesh for the density and further k-points of its own for the field's response): 24 s on 4 vCPUs (AMD EPYC)."]}}